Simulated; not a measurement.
{"formula": "Ti2VS4", "space_group": "C2/m", "property": "Bader charges", "method": {"name": "r²SCAN, with Bader's analysis of the density", "program": "our DFT code", "known_error": "In our tests on over 100 crystals, our DFT code's and VASP's mean charges of an element differed by 0.01 e in the median, and by about 0.3 e at most, in perchlorates, where our DFT code's match a calculation with all the electrons."}, "notes": ["Sites are numbered by element in the order of the structure's list, and are given only where an element's atoms differ by 0.05 e or more.", "A Bader charge is not an oxidation state: in a salt it's usually smaller, and in an alloy it also counts how the atoms share the space.", "Our own script averages the atoms' charges, and gives any maximum of the density on a bond between two like atoms of a non-metal or metalloid to those atoms.", "Electrons between the atoms, as in an electride, count as an atom's unless the density has a maximum there.", "The remaining notes are on the crystal's structure and ground state.", "Without a U, r²SCAN can turn an insulating sulfide or selenide with moments into a metal, as r²SCAN did GaV₄S₈ in our tests, though most such metals had no gap in HSE06 either.", "r²SCAN can give a metal moments that are too large, or that the real one lacks, and can choose the wrong order."], "caution": "The crystal's structure or ground state is in some doubt; see the notes after the results.", "structure": {"cell": {"a": 13.042, "b": 3.395, "c": 6.038, "beta": 116.67}, "sites": [["Ti", "4i", 0.2561, 0, 0.2833], ["V", "2a", 0, 0, 0], ["S", "4i", 0.1181, 0, 0.4473], ["S", "4i", 0.3679, 0, 0.0289]], "relaxed_in": "r²SCAN", "starting_structure": "a calculated one from the Materials Project"}, "values": {"mean_charges_e": {"Ti": 1.68, "V": 1.37, "S": -1.18}, "charges_of_unlike_sites_e": {"S1": -1.15, "S2": -1.21}, "mean_basin_volumes_Å3": {"Ti": 9.3, "V": 10.2, "S": 22.6}}, "ground_state": {"method": "r²SCAN", "program": "our DFT code", "energy_above_hull_meV_per_atom": 0, "magnetic_order": "antiferromagnetic"}, "notes_on_the_results": {"notes": ["The remaining notes are on the crystal's structure and ground state.", "In its magnetic order, a distortion shifts atoms by up to 0.05 Å, which is averaged out in the structure that is given."]}, "run_times": {"this_property": ["Our DFT code, r²SCAN single point with Bader charges (28 atoms, 216 k-points, spin-polarised): 3.5 min on 16 vCPUs (AMD EPYC)."]}}